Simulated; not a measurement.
{"formula": "La3MoO7", "space_group": "P2_12_12_1", "property": "vacancy", "of": {"defect": "La vacancy", "charge": 0}, "method": {"name": "r²SCAN+U (U = 2.7 eV on Mo) supercell, relaxed in a fixed cell", "program": "dft", "known_error": ""}, "notes": ["Only the neutral defect was calculated, though in a crystal with a gap a charged one may cost less.", "An element's sites are numbered in the order in which the structure lists them.", "The remaining notes are on the crystal's structure and ground state.", "The gap in r²SCAN+U may be too narrow, but a U on Mo or W can also open a gap in a crystal that is really a metal.", "r²SCAN+U can choose the wrong magnetic order, or give one to a crystal that really has none.", "A U can give moments to a compound with one d electron that really has none, as it does the metal SrVO₃, and VO₂, whose ions really pair."], "caution": "Some of these results are doubtful; see the notes after them.", "values": {"formation_energy_with_its_atom_put_in_its_element_eV": null, "element_as": null, "change_of_net_moment_muB": null}, "structure": {"cell": {"a": 7.653, "b": 7.739, "c": 11.097}, "sites": [["La", "4a", 0.0293, 0.0093, 0.2462], ["La", "4a", 0.1918, 0.2537, 0.5198], ["La", "4a", 0.2014, 0.2446, 0.9655], ["Mo", "4a", 0.0028, 0.499, 0.7499], ["O", "4a", 0.0103, 0.7618, 0.3813], ["O", "4a", 0.0392, 0.7479, 0.118], ["O", "4a", 0.0757, 0.2555, 0.742], ["O", "4a", 0.1277, 0.5532, 0.6112], ["O", "4a", 0.1747, 0.9652, 0.6291], ["O", "4a", 0.1927, 0.5313, 0.8692], ["O", "4a", 0.2113, 0.9625, 0.8709]], "relaxed_in": "r²SCAN+U (U = 2.7 eV on Mo)", "starting_structure": "a calculated one from the Materials Project"}, "ground_state": {"method": "r²SCAN+U", "program": "dft", "energy_above_hull_meV_per_atom": 0, "magnetic_order": "antiferromagnetic"}, "notes_on_the_results": {"notes": ["Those differ slightly, which adds to the error of any difference between the runs, and can by itself fail a check.", "Its energy isn't settled. With the atom put back, the supercell doesn't return to the crystal's state, but stays 0.43 eV above it. In a supercell of 88 atoms that repeats every 10.9 Å, the calculation gave 8.13 eV for the vacancy on La1, against double hcp La (space group P6_3/mmc). Relaxed again without the vacancy, the supercell stays 0.43 eV above the undistorted crystal, so the vacancy is set against the undistorted one, with only 0.05 eV taken off for that. The cell's net moment changed by 3.00 μB. A lone vacancy's energy in this crystal may be very different, so nothing here counts as a value. A learned potential (PET-OMat) gave DFT its first guess. Four further starting structures for DFT, on one of the sites, had a new bond between two of the vacancy's anions, or one anion moved into the empty site. One of the second kind gave the lowest form. Such a starting structure might lower another site too."]}, "run_times": {"this_property": ["The learned potential PET-OMat, relaxations of a supercell with a vacancy (87 atoms, 3 defect positions): 2.8 min on 16 vCPUs (Intel Xeon).", "r²SCAN+U relaxation in a fixed cell, 22 runs (4 k-points, spin-polarised): from 99 s (87 atoms, 8 steps) to 14 min (87 atoms, 30 steps) on 16 vCPUs (AMD EPYC), summing to 1.9 h.", "r²SCAN+U single point, 9 runs (spin-polarised): from 17 s (44 atoms, 8 k-points) to 4.3 min (88 atoms, 16 k-points) on 16 vCPUs (AMD EPYC), summing to 20 min.", "r²SCAN+U relaxation in a fixed cell, with its SCF unconverged (87 atoms, 4 k-points, spin-polarised, 10 steps): 26 min on 16 vCPUs (AMD EPYC).", "r²SCAN+U relaxation in a fixed cell (87 atoms, 4 k-points, spin-polarised, 26 steps): 2.1 h on 32 vCPUs (AMD EPYC).", "r²SCAN+U relaxation in a fixed cell (87 atoms, 4 k-points, spin-polarised, 26 steps): 49 min on 16 vCPUs (AMD EPYC).", "Together these used 123 vCPU-hours.", "Its runs, timed or not, include those on the perfect crystal, but not any shared ones behind its element's energy."]}}